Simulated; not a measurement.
{"formula": "Nb6RuIr5", "space_group": "C2/m", "property": "relaxed structure and formation energy", "method": {"name": "r²SCAN", "program": "dft", "known_error": "On alloys and other crystals with few anions or none in our tests, it missed measured formation enthalpies by 0.05 eV per atom and volumes by 1.5% on average. Its competing phases and elements may have used any of our builds. Put on one zero, their energies agreed within 0.13 meV per atom in nine of ten, but about one magnetic run in fifty ended in another state."}, "notes": ["A learned potential took the relaxation's first steps, and DFT finished it. No distortion of lower symmetry was looked for, except any that an order of spins or orbitals brings, so the crystal may be unstable against one.", "The values with spin–orbit coupling rest on a further run, with no atom moved. All the others leave it out.", "The hull is built from a list of measured and predicted phases of these elements, in the same method. Most of those were relaxed by a learned potential and then loosely by DFT, which in a few left the potential's cell as it was.", "In our tests the cohesive energies of 22 transition metals missed by 0.4 eV per atom on average, and a compound carries its elements' errors in proportion.", "The states at the Fermi level are averaged over about 0.1 eV.", "A label such as Nb1 counts that element's sites, in the structure's order.", "The formation energy is relative to bcc Nb, hcp Ru and fcc Ir.", "Our list of phases has no other structure of this formula, so none was compared."], "values": {"formation_energy_eV_per_atom": -0.512, "energy_above_hull_meV_per_atom": 47, "cohesive_energy_eV_per_atom": 7.22, "band_gap_eV": 0.0, "states_at_fermi_level_per_eV_per_atom": 0.82, "unenhanced_sommerfeld_coefficient_mJ_per_K2_per_mol_of_atoms": 1.93, "density_g_per_cm3": 14.15, "volume_Å3_per_atom": 15.84, "magnetic_order": "none", "formation_energy_with_spin_orbit_eV_per_atom": -0.508, "band_gap_with_spin_orbit_eV": 0.0, "states_at_fermi_level_with_spin_orbit_per_eV_per_atom": 0.86, "dimensions_of_bonding": 3, "is_polar": false, "nearest_neighbours_Å": {"Nb–Ir": 2.78, "Nb–Ru": 2.78}, "neighbours": {"Nb1": "6 Ir (2 at 2.79 and 4 at 2.80 Å), 2 Ru at 2.79 Å and 4 Nb (1 at 2.87, 2 at 2.88 and 1 at 2.89 Å) [cuboctahedron]", "Nb2": "1 Ru at 2.78 Å, 7 Ir at 2.78 to 2.81 Å and 4 Nb (2 at 2.87 and 2 at 2.88 Å) [cuboctahedron]", "Ru": "8 Nb (4 at 2.78 and 4 at 2.79 Å) and 4 Ir (2 at 2.88 and 2 at 2.90 Å) [cuboctahedron]", "Ir1": "8 Nb (4 at 2.78 and 4 at 2.80 Å), 2 Ir at 2.88 Å and 2 Ru at 2.88 Å [cuboctahedron]", "Ir2": "8 Nb (4 at 2.79 and 4 at 2.80 Å), 3 Ir (1 at 2.85 and 2 at 2.88 Å) and 1 Ru at 2.90 Å [cuboctahedron]", "Ir3": "8 Nb (2 at 2.78, 2 at 2.79 and 4 at 2.81 Å) and 4 Ir (1 at 2.85 and 3 at 2.88 Å) [cuboctahedron]"}, "lowest_mixture_of_other_formulas": [{"formula": "Nb2RuIr3", "space_group": "Cmmm", "share_of_atoms": 0.5, "formation_energy_eV_per_atom": -0.595, "structure_is_from": "Alexandria"}, {"formula": "Nb3Ir", "space_group": "Pm-3n", "share_of_atoms": 0.333, "formation_energy_eV_per_atom": -0.487, "structure_is_from": "the Materials Project"}, {"formula": "NbIr", "space_group": "Cmcm", "share_of_atoms": 0.167, "formation_energy_eV_per_atom": -0.59}], "energy_above_that_mixture_meV_per_atom": 47}, "structure": {"cell": {"a": 13.812, "b": 5.758, "c": 4.787, "beta": 93.36}, "sites": [["Nb", "4g", 0, 0.2491, 0], ["Nb", "8j", 0.166, 0.2495, 0.6623], ["Ru", "2c", 0, 0, 0.5], ["Ir", "2d", 0, 0.5, 0.5], ["Ir", "4i", 0.1678, 0, 0.1628], ["Ir", "4i", 0.3337, 0, 0.835]], "relaxed_in": "r²SCAN", "before_relaxation": {"source": "a calculated one from the Alexandria database", "space_group": "C2/m", "cell": {"a": 13.912, "b": 5.779, "c": 4.826, "beta": 93.27}, "sites": [["Nb", "4g", 0, 0.2492, 0], ["Nb", "8j", 0.1661, 0.2496, 0.6631], ["Ru", "2c", 0, 0, 0.5], ["Ir", "2d", 0, 0.5, 0.5], ["Ir", "4i", 0.1676, 0, 0.1634], ["Ir", "4i", 0.3338, 0, 0.8345]]}}, "notes_on_the_results": {"notes": ["No lower state came from starting with parallel or opposed spins."]}, "run_times": {"relaxation_and_ground_state": ["The learned potential PET-MAD, first guess at the structure, which DFT may not use (12 atoms): 13 s on 4 vCPUs (Intel Xeon).", "r²SCAN single point, 3 runs (12 atoms): from 20 s (48 k-points, spin-polarised) to 28 s (192 k-points, light settings) on 4 vCPUs (Intel Xeon), summing to 72 s.", "r²SCAN single point, 9 runs: from 8 s (12 atoms, 192 k-points, spin-polarised, light settings) to 18 s (24 atoms, 96 k-points, spin-polarised, light settings) on 16 vCPUs (AMD EPYC), summing to 1.8 min.", "r²SCAN relaxation, 2 runs (12 atoms): 11 s (192 k-points, 5 steps) and 16 s (480 k-points, 4 steps) on 16 vCPUs (AMD EPYC).", "r²SCAN single point with band energies (12 atoms, 240 k-points, bands at 339 k-points): 22 s on 16 vCPUs (Intel Xeon).", "r²SCAN single point with density of states (12 atoms, 90 k-points, 720-point k-mesh for the density of states): 10 s on 16 vCPUs (AMD EPYC).", "r²SCAN+SOC single point with density of states (12 atoms, 90 k-points, 720-point k-mesh for the density of states): 47 s on 16 vCPUs (Intel Xeon).", "Together these used 63 vCPU-minutes."]}}